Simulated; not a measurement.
{"material": "amorphous SiO₂/largely crystalline HfO₂ with an oxide layer of 50% Mg and 50% Sr, at 10.9×10¹⁴ cations/cm²", "family": "thinner and thicker dipole layers between amorphous silica and largely crystalline hafnia", "design": {"dopant": "Mg", "codopant": "Sr", "share": 50, "cations": 12}, "added_cations_1e14_per_cm2": {"Mg": 5.44, "Sr": 5.44}, "method": "Learned potentials made this structure. NEP89 quenched the two films, and PET-MAD relaxed them, and then, with every mass set to 25 u, melted the middle of the stack at 5000 K, held it at 3200 K for 4.5 ps, cooled it to 1400 K in 9 ps and then to 100 K, and relaxed it. r²SCAN at 500 eV (PAW, Γ point, dipole correction) then relaxed it for up to 12 steps, towards 0.12 eV/Å. Atoms tagged 0 stayed where the potentials put them, and those tagged 2 moved as one body. The undoped stacks' and crystalline oxides' values were calculated beforehand in the DFT code, with the same PAW files. A threshold shift is the vacuum step of a blank, which is the same stack with a layer of HfO₂, less this stack's. The blank's layer has as many cations as this one. What HSE06 adds to the blank is taken from a blank with eight. No cell was tested for whether bonds still join the silica to the hafnia.", "check_against_measurements": "At this dose the method failed its check. With La, Al and Y, mean shifts from the blank were 0.37 V off, where predicting no shift gives 0.29, though the three came out in the measured order. From the stack with no layer, which wasn't the check's zero, they were 0.20 V off. The measured values were interpolated or scaled from other doses, and the other elements and quantities are unchecked at this one. Measured with Mg alone, in other stacks: −0.2 V (Ritzenthaler et al., ICICDT 2015) and −0.5 V (Sato et al., VLSI Symposium 2008), both at unknown doses. Measured with Sr alone, in other stacks: the most negative of five caps of unknown dose (Kirsch et al., Applied Physics Letters, 2008), whose shifts were 0.25 to 0.6 V in size (Sivasubramani et al., VLSI Symposium 2007).", "limits": "There is no silicon channel, gate metal or fixed charge, and the layer was put at the interface by hand. The potentials have no explicit long-range electrostatics. PET-MAD's energies favour large dipoles more than r²SCAN's do, so it probably exaggerates differences between layers. The slab's free faces can set its gap. The melt's height is fixed by an assumed volume for each oxide, which the added thickness mostly repeats.", "note": "This is one small glass. Its step scatters from glass to glass by 0.6 to 1.2 V, depending on the layer, so only the mean of many is a prediction. A state's shares are as the DFT code divides it among the atoms, and another division would give other shares.", "zero_of_the_shifts": "The blank only adds HfO₂ to HfO₂, which should shift nothing, yet its vacuum step lies 0.41 ± 0.05 V from that of the stack with no layer, for an unknown cause. So the zero of these shifts is unsure by about that much, and those from the blank were mostly more negative than the measured ones.", "threshold_shift_of_all_cells_V": {"mean": -1.234, "standard_error": 0.091, "cells": 128, "mean_from_the_stack_with_no_layer": -0.824}, "r2SCAN": {"vacuum_step_hafnia_less_silica_eV": -1.119, "slab_gap_eV": 3.944, "highest_filled_state_shares": {"Si": 0.05, "O": 0.94, "Hf": 0.0, "Mg": 0.0, "Sr": 0.01}, "lowest_empty_state_shares": {"Si": 0.02, "O": 0.58, "Hf": 0.27, "Mg": 0.07, "Sr": 0.06}, "threshold_shift_V": 0.414, "largest_force_left_eV_per_angstrom": 0.554, "dopants": {"Mg": {"effective_coordination_number": 4.0, "oxygen_bond_angstrom": 2.012, "share_of_its_oxygens_on_Si": 0.23, "share_of_its_oxygens_on_Hf": 0.77}, "Sr": {"effective_coordination_number": 5.3, "oxygen_bond_angstrom": 2.507, "share_of_its_oxygens_on_Si": 0.56, "share_of_its_oxygens_on_Hf": 0.48}}, "Si_O_Si_bridges": 42, "oxygens_on_one_Si": 12, "O_O_bonds": 0}, "structure_from_the_learned_potentials": {"cell_angstrom": [10.5, 10.5, 30.0], "elements": "Si Si O O Si O Si O O O O O Si O O O Si O O O O Si O O Si O O O O O Si O O O O O O Si O O Si O O O Si O O O O O O Si O Si O O O Si O Si Si O Si Si Si Si Si O Si O Si O O O O Hf O Hf O O Hf O O Hf Hf Hf O Hf Hf O Hf O O O O O O O O Hf Hf O O O Hf Hf O Hf O O O O O Hf O O Hf Hf O O O Hf O O O O O Hf O O O Hf Hf O O O O Hf Hf Hf O O O O Mg O O O Sr O O O O O Sr Mg Sr Sr Mg O Mg Mg O O Mg Sr Sr O", "tags": "111011001010100101001111001110011000111011100111001000000111101000000110222122221111121121111222212122212212221121122211112111211122212211212121111111111111111111111111", "positions_angstrom": [[0.654, 8.066, 10.445], [9.134, 5.946, 13.156], [9.596, 7.715, 10.145], [8.092, 8.083, 7.954], [0.221, 2.786, 9.264], [1.443, 6.685, 10.833], [3.524, 4.917, 7.979], [3.116, 3.634, 7.035], [2.247, 0.542, 10.61], [4.098, 6.416, 5.488], [4.447, 3.445, 11.814], [0.769, 2.7, 6.058], [1.262, 10.234, 15.745], [2.774, 8.664, 6.457], [2.64, 6.227, 7.62], [7.761, 1.309, 9.792], [5.498, 5.743, 6.12], [0.478, 4.188, 10.056], [1.29, 6.825, 5.532], [4.812, 10.078, 6.052], [3.803, 9.023, 10.95], [1.803, 5.0, 10.696], [1.622, 8.786, 9.363], [4.341, 10.499, 13.123], [6.309, 0.128, 6.246], [5.06, 5.32, 7.626], [5.477, 8.186, 12.709], [5.423, 5.697, 13.354], [3.028, 4.769, 9.569], [6.863, 2.955, 7.689], [2.055, 2.389, 7.014], [5.317, 2.088, 9.666], [10.414, 0.611, 15.579], [10.346, 6.828, 7.873], [1.585, 2.335, 8.573], [8.13, 5.674, 8.967], [0.806, 1.241, 12.744], [7.384, 0.74, 11.285], [6.694, 2.05, 12.012], [6.619, 6.899, 6.064], [0.778, 0.542, 11.329], [10.381, 1.586, 10.347], [6.632, 6.54, 11.058], [3.594, 10.123, 8.487], [2.75, 7.057, 6.226], [8.787, 5.221, 11.665], [6.782, 4.01, 10.426], [6.231, 10.101, 11.138], [6.418, 1.572, 5.486], [9.166, 7.465, 5.632], [8.622, 0.353, 12.193], [3.431, 10.082, 6.88], [10.021, 4.987, 6.121], [7.791, 7.989, 6.346], [2.642, 0.963, 6.516], [6.151, 4.342, 5.512], [6.517, 0.387, 7.831], [6.312, 6.812, 12.633], [0.505, 9.346, 11.532], [2.854, 9.754, 9.835], [5.68, 2.956, 11.039], [9.66, 3.036, 8.042], [7.593, 5.36, 10.5], [9.029, 7.041, 8.793], [10.364, 6.546, 6.262], [6.956, 3.012, 6.056], [6.589, 1.735, 8.716], [8.534, 3.008, 5.659], [9.867, 3.431, 6.467], [1.922, 4.548, 12.216], [4.979, 9.565, 11.993], [7.341, 9.453, 5.793], [5.932, 7.363, 24.507], [8.325, 9.112, 22.5], [3.125, 0.362, 24.455], [6.418, 1.086, 17.939], [5.603, 2.113, 22.696], [9.742, 0.359, 22.986], [5.932, 0.363, 24.508], [3.075, 9.113, 22.498], [1.216, 4.711, 17.854], [7.157, 10.184, 19.106], [0.578, 6.295, 16.678], [3.98, 2.043, 20.002], [4.558, 5.27, 15.088], [7.076, 9.112, 24.085], [0.973, 5.79, 19.813], [0.47, 2.295, 20.039], [4.49, 7.362, 22.981], [5.143, 8.301, 18.13], [1.081, 9.967, 19.263], [6.683, 7.98, 20.458], [9.83, 0.307, 20.79], [5.603, 5.612, 22.695], [3.074, 2.114, 22.498], [0.683, 0.359, 24.511], [3.074, 5.616, 22.499], [2.037, 0.974, 20.26], [8.373, 3.863, 24.46], [9.404, 5.561, 20.087], [1.828, 5.61, 24.086], [5.932, 3.864, 24.509], [0.353, 9.111, 22.698], [2.695, 0.559, 15.714], [7.077, 5.612, 24.086], [1.828, 2.11, 24.086], [2.767, 8.888, 19.352], [7.077, 2.111, 24.086], [0.682, 3.86, 24.514], [3.123, 3.862, 24.454], [4.228, 3.375, 15.311], [4.336, 6.967, 20.755], [8.324, 2.113, 22.501], [4.766, 8.853, 19.983], [1.387, 3.376, 16.427], [3.124, 7.363, 24.457], [9.74, 7.36, 22.986], [4.491, 3.863, 22.982], [4.617, 0.252, 20.781], [7.45, 4.818, 19.972], [9.637, 3.645, 20.94], [2.942, 5.41, 20.272], [0.352, 5.61, 22.699], [5.959, 10.316, 16.332], [3.115, 5.52, 18.284], [9.809, 8.912, 18.925], [0.352, 2.111, 22.701], [6.166, 8.225, 16.465], [4.338, 3.98, 20.83], [1.087, 9.337, 17.191], [0.684, 7.36, 24.51], [1.829, 9.109, 24.085], [9.74, 3.86, 22.987], [4.236, 1.686, 18.051], [8.373, 7.363, 24.46], [8.374, 0.361, 24.458], [10.033, 3.799, 18.488], [8.356, 9.137, 20.36], [4.492, 0.364, 22.983], [9.783, 7.796, 17.264], [5.602, 9.113, 22.695], [0.318, 1.183, 18.412], [8.324, 5.614, 22.501], [9.407, 7.376, 20.924], [3.105, 2.323, 16.556], [7.897, 2.133, 17.193], [8.878, 6.406, 18.307], [6.118, 2.262, 19.614], [3.002, 2.388, 13.182], [7.792, 6.92, 13.372], [5.891, 6.067, 16.371], [1.326, 9.019, 14.681], [8.272, 8.261, 16.115], [2.115, 3.444, 19.586], [2.925, 7.664, 17.079], [4.411, 10.21, 15.071], [9.506, 9.309, 13.81], [2.548, 7.615, 13.181], [0.787, 5.473, 14.787], [9.442, 4.701, 14.16], [9.915, 2.007, 16.921], [6.255, 6.094, 20.769], [4.571, 8.253, 15.312], [10.431, 6.882, 13.384], [7.534, 2.954, 20.739], [7.472, 4.521, 17.526], [9.396, 2.762, 12.582], [2.727, 5.978, 14.956]]}, "structure_after_r2SCAN": {"cell_angstrom": [10.5, 10.5, 30.0], "elements": "Si Si O O Si O Si O O O O O Si O O O Si O O O O Si O O Si O O O O O Si O O O O O O Si O O Si O O O Si O O O O O O Si O Si O O O Si O Si Si O Si Si Si Si Si O Si O Si O O O O Hf O Hf O O Hf O O Hf Hf Hf O Hf Hf O Hf O O O O O O O O Hf Hf O O O Hf Hf O Hf O O O O O Hf O O Hf Hf O O O Hf O O O O O Hf O O O Hf Hf O O O O Hf Hf Hf O O O O Mg O O O Sr O O O O O Sr Mg Sr Sr Mg O Mg Mg O O Mg Sr Sr O", "tags": "111011001010100101001111001110011000111011100111001000000111101000000110222122221111121121111222212122212212221121122211112111211122212211212121111111111111111111111111", "positions_angstrom": [[0.66, 8.022, 10.393], [8.94, 5.671, 13.091], [9.588, 7.711, 10.138], [8.092, 8.083, 7.954], [0.208, 2.755, 9.273], [1.415, 6.642, 10.808], [3.524, 4.917, 7.979], [3.116, 3.634, 7.035], [2.248, 0.46, 10.651], [4.098, 6.416, 5.488], [4.616, 3.437, 12.024], [0.769, 2.7, 6.058], [0.623, 10.346, 15.536], [2.774, 8.664, 6.457], [2.64, 6.227, 7.62], [7.812, 1.332, 9.717], [5.498, 5.743, 6.12], [0.503, 4.163, 10.037], [1.29, 6.825, 5.532], [4.812, 10.078, 6.052], [3.858, 8.95, 10.944], [1.813, 4.973, 10.671], [1.658, 8.734, 9.34], [4.206, 10.557, 13.018], [6.309, 0.128, 6.246], [5.06, 5.32, 7.626], [5.855, 8.473, 12.754], [4.915, 6.05, 13.012], [3.058, 4.758, 9.565], [6.863, 2.955, 7.689], [2.055, 2.389, 7.014], [5.339, 2.077, 9.713], [9.827, 0.849, 15.4], [10.346, 6.828, 7.873], [1.585, 2.335, 8.573], [8.13, 5.674, 8.967], [0.731, 1.163, 12.706], [7.404, 0.768, 11.188], [6.884, 2.133, 11.957], [6.619, 6.899, 6.064], [0.721, 0.473, 11.289], [10.386, 1.479, 10.264], [6.629, 6.656, 10.971], [3.594, 10.123, 8.487], [2.75, 7.057, 6.226], [8.667, 5.105, 11.574], [6.582, 4.126, 10.3], [6.105, 10.303, 11.022], [6.418, 1.572, 5.486], [9.166, 7.465, 5.632], [8.561, 0.165, 12.083], [3.431, 10.082, 6.88], [10.021, 4.987, 6.121], [7.791, 7.989, 6.346], [2.642, 0.963, 6.516], [6.151, 4.342, 5.512], [6.517, 0.387, 7.831], [6.19, 6.889, 12.52], [0.494, 9.274, 11.494], [2.882, 9.7, 9.843], [5.733, 2.978, 11.064], [9.66, 3.036, 8.042], [7.51, 5.381, 10.447], [9.029, 7.041, 8.793], [10.364, 6.546, 6.262], [6.956, 3.012, 6.056], [6.589, 1.735, 8.716], [8.534, 3.008, 5.659], [9.867, 3.431, 6.467], [2.014, 4.52, 12.176], [4.986, 9.639, 11.967], [7.341, 9.453, 5.793], [5.12, 7.276, 24.318], [7.512, 9.025, 22.31], [2.312, 0.275, 24.265], [5.715, 1.069, 17.772], [4.791, 2.026, 22.507], [8.929, 0.272, 22.796], [5.119, 0.276, 24.318], [2.263, 9.027, 22.308], [0.62, 4.684, 17.685], [6.58, 10.183, 18.856], [0.073, 6.331, 16.54], [3.264, 1.975, 19.791], [4.112, 5.214, 14.661], [6.264, 9.025, 23.895], [0.262, 5.665, 19.662], [-0.231, 2.244, 19.818], [3.678, 7.276, 22.791], [4.51, 8.287, 17.886], [0.407, 9.879, 19.04], [5.968, 7.968, 20.226], [9.044, 0.207, 20.629], [4.791, 5.525, 22.506], [2.262, 2.027, 22.309], [-0.13, 0.272, 24.321], [2.262, 5.529, 22.309], [1.318, 0.903, 20.023], [7.56, 3.776, 24.27], [8.709, 5.491, 19.846], [1.016, 5.523, 23.896], [5.12, 3.777, 24.32], [-0.46, 9.024, 22.508], [2.077, 0.633, 15.497], [6.265, 5.525, 23.896], [1.015, 2.023, 23.896], [2.082, 8.787, 19.111], [6.264, 2.025, 23.896], [-0.13, 3.774, 24.324], [2.311, 3.775, 24.264], [3.868, 3.325, 15.097], [3.624, 6.91, 20.589], [7.512, 2.027, 22.312], [4.06, 8.772, 19.763], [1.02, 3.646, 16.078], [2.312, 7.276, 24.267], [8.928, 7.273, 22.796], [3.679, 3.776, 22.792], [3.878, 0.161, 20.556], [6.726, 4.787, 19.758], [8.88, 3.561, 20.712], [2.249, 5.353, 20.119], [-0.46, 5.523, 22.509], [5.358, 10.336, 16.156], [2.464, 5.536, 18.162], [9.179, 8.756, 18.74], [-0.461, 2.024, 22.511], [5.513, 8.274, 16.195], [3.583, 3.887, 20.656], [0.445, 9.436, 16.97], [-0.128, 7.273, 24.321], [1.017, 9.022, 23.895], [8.928, 3.773, 22.797], [3.552, 1.648, 17.839], [7.561, 7.276, 24.27], [7.561, 0.274, 24.268], [9.442, 3.63, 18.214], [7.682, 9.095, 20.15], [3.679, 0.277, 22.793], [9.151, 7.71, 17.052], [4.79, 9.026, 22.505], [-0.486, 1.072, 18.273], [7.512, 5.528, 22.311], [8.623, 7.262, 20.721], [2.576, 2.414, 16.288], [7.111, 2.195, 16.991], [8.257, 6.256, 18.02], [5.391, 2.208, 19.462], [2.866, 2.313, 12.91], [7.569, 6.589, 13.395], [5.264, 6.117, 16.006], [0.641, 9.113, 14.498], [7.649, 8.244, 15.922], [1.439, 3.358, 19.333], [2.302, 7.636, 16.835], [3.839, 10.327, 14.919], [8.944, 8.819, 13.524], [2.173, 7.73, 13.176], [0.528, 5.24, 14.753], [9.209, 4.468, 14.132], [9.056, 1.963, 16.902], [5.631, 6.092, 20.667], [3.908, 8.378, 15.048], [10.197, 6.657, 13.305], [6.816, 2.913, 20.547], [6.587, 4.543, 17.354], [9.204, 2.185, 13.35], [2.351, 5.991, 14.819]]}, "run_times": ["melt and quench of 2 cells with the learned potential PET-MAD, 64 runs (168 atoms): 3,238 to 5,884 s each on 4 vCPUs (AMD EPYC, Intel Xeon).", "r²SCAN relaxation, 128 runs (168 atoms): 125 to 979 s each on 16 vCPUs (AMD EPYC, Intel Xeon).", "HSE06 single point, 4 runs (168 atoms): 448 to 914 s each on 16 vCPUs (AMD EPYC, Intel Xeon)."]}